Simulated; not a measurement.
{"formula": "Ba4AgCuO6", "space_group": "Cmcm", "property": "refractive index and optical absorption", "method": {"name": "r²SCAN by independent particles, moved to HSE06's gap, without excitons, local fields, phonons or spin–orbit coupling", "program": "dft", "known_error": "In our tests on 54 crystals with direct gaps over 1.2 eV, it missed the refractive index measured below the gap by 3% on average, while Abbe numbers were about a quarter too high, and absorption near the edge was often only half the measured."}, "notes": ["If this gap lies between the filled and the empty d levels of Ag and Cu, HSE06 may overstate it, since in pyrite it sets such levels over 1 eV farther apart than GW does (Zhang and Jiang, 2021, Front. Chem. 9, 747972). The onsets would then be too high, and the index too low.", "The onsets share the error of HSE06's gap. In our one test on a compound with trivalent Cu, Ag or Au, the mixed-valent AgO, HSE06's gap was a few tenths of an eV narrower than the measured one, though it often overstates other metals' gaps between d levels.", "Coordinates of k are in the reciprocal axes of the conventional cell.", "The remaining notes are on the crystal's structure and ground state.", "The gap in r²SCAN is typically 20 to 30% too narrow, by our tests."], "structure": {"cell": {"a": 13.126, "b": 5.708, "c": 11.317}, "sites": [["Ag", "4c", 0, 0.4267, 0.25], ["Ba", "8e", 0.3529, 0, 0], ["Ba", "8g", 0.1434, 0.9415, 0.25], ["Cu", "4a", 0, 0, 0], ["O", "8e", 0.1445, 0, 0], ["O", "8f", 0, 0.2509, 0.6015], ["O", "8g", 0.1599, 0.4194, 0.25]], "relaxed_in": "r²SCAN", "starting_structure": "a guess, made by putting other elements into another crystal's structure, and relaxing or resizing it with learned potentials"}, "values": {"refractive_index_at_long_wavelengths": 2.27, "electronic_permittivity": 5.16, "refractive_index_at_589_nm": 2.63, "refractive_index_at_589_nm_by_polarisation": {"along a": 2.47, "along b": 2.79, "along c": 2.61}, "birefringence_at_long_wavelengths": 0.095, "birefringence_at_589_nm": 0.316, "abbe_number": null, "onset_of_direct_absorption_at_1_per_μm_eV": 2.42, "onset_above_band_gap_eV": 0.14, "onset_of_direct_absorption_at_10_per_μm_eV": 2.5, "direct_absorption_at_589_nm_per_μm": 0, "efficiency_of_an_ideal_solar_cell_0.5_μm_thick_by_direct_absorption_percent": 13.0}, "ground_state": {"method": "r²SCAN", "program": "dft", "energy_above_hull_meV_per_atom": 0, "magnetic_order": "none"}, "notes_on_the_results": {"notes": ["Every transition is moved up by 0.89 eV, which makes the least direct gap 2.42 eV, as in HSE06. The band gap in HSE06 is 2.28 eV, and without phonons nothing is absorbed between the two.", "The transition across r²SCAN's least direct gap, at a point near k = (0, 0.28, 0), is weak: its Kane energy 2|p|²/m is 0.37 eV, as a mean over polarisations (0.00 along a, 0.00 along b and 1.1 along c). The first transition at that point whose mean Kane energy is 1 eV or more lies 2.85 eV higher. But absorption is strong just above that gap, so the transition across the least direct gap doesn't describe the edge.", "Some polarisation reaches 1 per μm at 2.42 eV, and at 2.61 eV all of them do, a spread of 0.19 eV. By axis, it is first reached at 2.61 eV along a, 2.46 eV along b and 2.42 eV along c.", "Up to 9 eV, the mean ε₂, smoothed, has peaks of 7.8 at 2.7 eV and 3.9 at 5.2 eV.", "The mean index rises by 1.3205 from 656 to 486 nm, for an Abbe number of 1.2, which doesn't count, since the crystal absorbs at or near those wavelengths.", "Sunlight (AM1.5G) offers 9.3 mA/cm² above the band gap of 2.28 eV, of which a film 500 nm thick on a mirror, with no reflection at its front, absorbs 7.2 by direct transitions. With only the radiative loss of a perfect absorber with that gap, a film's efficiency would be 13.0%.", "In hindsight, the test on AgO probably shows no error of HSE06's."]}, "run_times": {"this_property": ["HSE06 single point with band energies (24 atoms, 40 k-points, bands at 5 k-points): 40 s on 32 vCPUs (AMD EPYC).", "r²SCAN single point with independent-particle optics, 2 runs (24 atoms, 48 k-points): 46 s (1 k-point for the optics, 77 empty bands) and 20 min (125 empty bands) on 4 vCPUs (AMD EPYC).", "Together these used 1.7 vCPU-hours."]}}